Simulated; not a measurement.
{"material": "amorphous SiO₂/largely crystalline HfO₂ with an oxide layer of Hg, at 3.6×10¹⁴ cations/cm²", "family": "thinner and thicker dipole layers between amorphous silica and largely crystalline hafnia", "design": {"dopant": "Hg", "codopant": null, "share": 50, "cations": 4}, "added_cations_1e14_per_cm2": {"Hg": 3.63}, "method": "Learned potentials made this structure. NEP89 quenched the two films, and PET-MAD relaxed them, and then, with every mass set to 25 u, melted the middle of the stack at 5000 K, held it at 3200 K for 4.5 ps, cooled it to 1400 K in 9 ps and then to 100 K, and relaxed it. r²SCAN at 500 eV (PAW, Γ point, dipole correction) then relaxed it for up to 12 steps, towards 0.12 eV/Å. Atoms tagged 0 stayed where the potentials put them, and those tagged 2 moved as one body. The undoped stacks' and crystalline oxides' values were calculated beforehand in the DFT code, with the same PAW files. A threshold shift is the vacuum step of a blank, which is the same stack with a layer of HfO₂, less this stack's. The blank's layer has as many cations as this one. What HSE06 adds to the blank is taken from a blank with eight. No cell was tested for whether bonds still join the silica to the hafnia.", "check_against_measurements": "At this dose the method failed its check. With La, Al and Y, mean shifts from the blank were 0.165 V off, where predicting no shift gives 0.166, though the three came out in the measured order. From the stack with no layer, which wasn't the check's zero, they were 0.05 V off. The measured values were interpolated or scaled from other doses, and the other elements and quantities are unchecked at this one. No measured shift was compared for Hg.", "limits": "There is no silicon channel, gate metal or fixed charge, and the layer was put at the interface by hand. The potentials have no explicit long-range electrostatics. PET-MAD's energies favour large dipoles more than r²SCAN's do, so it probably exaggerates differences between layers. The slab's free faces can set its gap. The melt's height is fixed by an assumed volume for each oxide, which the added thickness mostly repeats.", "note": "This is one small glass. Its step scatters from glass to glass by 0.6 to 1.2 V, depending on the layer, so only the mean of many is a prediction. A state's shares are as the DFT code divides it among the atoms, and another division would give other shares.", "zero_of_the_shifts": "The blank only adds HfO₂ to HfO₂, which should shift nothing, yet its vacuum step lies 0.21 ± 0.05 V from that of the stack with no layer, for an unknown cause. So the zero of these shifts is unsure by about that much, and those from the blank were mostly more negative than the measured ones.", "threshold_shift_of_all_cells_V": {"mean": -0.625, "standard_error": 0.087, "cells": 96, "mean_from_the_stack_with_no_layer": -0.365}, "left_out_of_the_mean_because": "the gap was under 0.2 eV", "r2SCAN": {"vacuum_step_hafnia_less_silica_eV": -1.515, "slab_gap_eV": 0.013, "highest_filled_state_shares": {"Si": 0.02, "O": 0.87, "Hf": 0.01, "Hg": 0.1}, "lowest_empty_state_shares": {"Si": 0.03, "O": 0.89, "Hf": 0.01, "Hg": 0.08}, "threshold_shift_V": -0.044, "largest_force_left_eV_per_angstrom": 0.102, "dopants": {"Hg": {"effective_coordination_number": 1.94, "oxygen_bond_angstrom": 2.111, "share_of_its_oxygens_on_Si": 0.57, "share_of_its_oxygens_on_Hf": 0.57}}, "Si_O_Si_bridges": 42, "oxygens_on_one_Si": 12, "O_O_bonds": 0}, "structure_from_the_learned_potentials": {"cell_angstrom": [10.5, 10.5, 28.0], "elements": "Si O Si O Si O Si Si O O O Si O Si O O O Si O O O O Si O Si O O O O Si O O O O O O Si Si Si Si Si O O O O O Si O O O O O O O O O Si O O O Si Si O O O Si O Si O O Si Si O O Hf Hf O O Hf O Hf O O O O Hf Hf O Hf O Hf O O Hf O O O O O Hf O Hf O O O O Hf O O O O Hf O O Hf O O Hf Hf O O Hf O Hf Hf O Hf O O O Hf O O O Hf O O O O O O Hf Hf O Hg O Hg Hg O O O Hg", "tags": "01010000111111011111110110011001001011101000011110000010000101001101001012122112212112211222111221112121111122121111221112221212122122122212122211111111", "positions_angstrom": [[3.743, 9.258, 7.337], [3.778, 3.189, 11.04], [0.996, 9.025, 6.496], [1.079, 2.141, 10.95], [5.669, 6.847, 7.503], [3.729, 0.395, 7.55], [1.188, 6.043, 6.176], [9.689, 3.949, 5.945], [8.239, 9.328, 12.722], [2.451, 8.36, 12.396], [2.292, 3.538, 13.207], [8.718, 1.284, 9.383], [1.329, 7.534, 10.167], [10.416, 3.28, 10.908], [6.398, 7.084, 8.928], [9.068, 2.606, 10.313], [4.56, 7.099, 10.838], [0.812, 5.612, 16.12], [0.297, 4.498, 9.92], [8.723, 0.1, 10.472], [1.704, 5.845, 12.1], [2.638, 9.054, 14.868], [3.985, 4.706, 6.298], [7.719, 1.305, 12.675], [2.904, 9.575, 13.367], [5.349, 4.508, 5.372], [6.988, 3.467, 7.205], [4.566, 4.9, 13.034], [2.316, 0.454, 12.742], [10.188, 5.199, 8.61], [9.614, 4.097, 7.572], [10.321, 0.424, 12.437], [8.946, 6.193, 8.895], [3.477, 3.138, 6.536], [10.354, 3.971, 12.415], [4.702, 2.614, 8.618], [1.179, 4.69, 13.094], [8.769, 7.802, 12.408], [5.07, 2.502, 10.228], [4.295, 1.884, 7.233], [3.801, 3.516, 12.639], [2.595, 9.152, 6.188], [4.532, 5.652, 7.548], [8.241, 4.316, 5.239], [0.747, 9.041, 8.106], [6.312, 3.52, 10.481], [1.35, 7.367, 11.762], [8.36, 8.786, 8.657], [10.376, 7.778, 12.286], [8.18, 1.117, 6.201], [0.695, 7.567, 5.829], [9.844, 1.242, 8.21], [0.072, 10.287, 6.007], [0.232, 5.026, 5.358], [1.535, 10.144, 10.362], [2.716, 5.594, 5.772], [6.854, 4.629, 6.054], [5.634, 1.477, 6.421], [7.288, 1.22, 8.612], [4.636, 2.38, 13.424], [9.772, 1.103, 6.559], [8.751, 0.248, 12.083], [5.046, 8.304, 7.0], [3.22, 8.6, 8.73], [5.339, 1.098, 10.985], [7.993, 7.434, 9.356], [6.85, 6.189, 6.564], [1.732, 8.867, 9.363], [0.929, 5.877, 7.787], [10.278, 2.436, 5.761], [1.192, 0.658, 11.584], [7.044, 1.832, 7.116], [6.226, 0.964, 14.99], [2.941, 3.008, 20.748], [4.464, 8.637, 15.695], [1.692, 6.5, 22.334], [5.795, 4.754, 22.758], [7.831, 6.432, 16.684], [2.885, 9.882, 18.635], [0.546, 4.75, 22.761], [1.693, 3.002, 22.334], [1.678, 2.741, 17.95], [8.19, 3.001, 20.748], [4.541, 9.776, 13.43], [8.372, 2.91, 17.236], [9.604, 8.25, 21.23], [6.942, 3.002, 22.335], [4.147, 8.341, 19.153], [3.483, 3.002, 18.552], [0.548, 8.25, 22.755], [4.355, 8.254, 21.23], [5.469, 10.004, 20.945], [3.992, 4.829, 19.135], [7.29, 2.731, 18.798], [9.539, 4.772, 19.109], [0.548, 1.252, 22.757], [8.189, 6.505, 20.748], [9.37, 1.599, 19.136], [0.144, 7.082, 16.287], [5.628, 0.854, 16.779], [2.988, 4.756, 22.706], [7.866, 6.137, 18.669], [0.218, 6.498, 20.945], [3.921, 1.146, 19.177], [5.898, 7.692, 14.601], [1.741, 7.996, 18.572], [7.709, 7.934, 15.503], [1.187, 10.327, 17.713], [0.22, 3.002, 20.944], [2.939, 10.001, 20.747], [8.832, 9.248, 16.722], [9.605, 4.75, 21.231], [2.015, 5.478, 17.186], [6.724, 4.636, 18.939], [7.71, 9.437, 18.488], [4.094, 7.132, 16.768], [8.239, 1.256, 22.706], [1.691, 10.0, 22.332], [0.177, 8.664, 17.499], [3.946, 10.287, 16.895], [8.393, 7.076, 13.798], [9.605, 1.253, 21.23], [5.797, 1.252, 22.76], [6.941, 6.503, 22.333], [5.776, 0.878, 12.981], [2.99, 8.252, 22.705], [3.2, 6.607, 18.442], [2.989, 1.254, 22.7], [6.82, 7.819, 18.905], [8.236, 4.753, 22.703], [4.355, 4.754, 21.231], [6.769, 0.75, 18.483], [8.24, 8.253, 22.706], [8.189, 10.004, 20.749], [10.25, 3.14, 18.144], [5.469, 3.003, 20.946], [2.94, 6.503, 20.748], [5.798, 8.255, 22.757], [9.439, 8.315, 19.062], [0.216, 10.001, 20.944], [5.245, 2.715, 17.504], [4.357, 1.252, 21.229], [6.943, 10.003, 22.335], [5.468, 6.504, 20.943], [5.474, 5.344, 10.472], [6.334, 9.254, 16.645], [8.508, 4.2, 15.214], [6.398, 4.432, 13.898], [1.012, 5.399, 14.521], [10.299, 4.351, 16.431], [8.021, 7.316, 11.041], [5.286, 7.418, 12.637]]}, "structure_after_r2SCAN": {"cell_angstrom": [10.5, 10.5, 28.0], "elements": "Si O Si O Si O Si Si O O O Si O Si O O O Si O O O O Si O Si O O O O Si O O O O O O Si Si Si Si Si O O O O O Si O O O O O O O O O Si O O O Si Si O O O Si O Si O O Si Si O O Hf Hf O O Hf O Hf O O O O Hf Hf O Hf O Hf O O Hf O O O O O Hf O Hf O O O O Hf O O O O Hf O O Hf O O Hf Hf O O Hf O Hf Hf O Hf O O O Hf O O O Hf O O O O O O Hf Hf O Hg O Hg Hg O O O Hg", "tags": "01010000111111011111110110011001001011101000011110000010000101001101001012122112212112211222111221112121111122121111221112221212122122122212122211111111", "positions_angstrom": [[3.743, 9.258, 7.337], [3.74, 3.156, 10.991], [0.996, 9.025, 6.496], [1.019, 2.054, 10.942], [5.669, 6.847, 7.503], [3.729, 0.395, 7.55], [1.188, 6.043, 6.176], [9.689, 3.949, 5.945], [8.19, 9.214, 12.653], [2.385, 8.229, 12.322], [2.211, 3.41, 13.167], [8.712, 1.265, 9.374], [1.295, 7.433, 10.137], [10.38, 3.221, 10.895], [6.398, 7.084, 8.928], [9.014, 2.567, 10.321], [4.572, 7.082, 10.81], [0.507, 5.212, 16.218], [0.263, 4.456, 9.919], [8.723, 0.059, 10.454], [1.59, 5.746, 12.202], [2.956, 8.932, 14.679], [3.985, 4.706, 6.298], [7.686, 1.181, 12.719], [3.019, 9.452, 13.166], [5.349, 4.508, 5.372], [6.988, 3.467, 7.205], [4.424, 4.869, 12.959], [2.287, 0.345, 12.738], [10.188, 5.199, 8.61], [9.614, 4.097, 7.572], [10.283, 0.323, 12.44], [8.946, 6.193, 8.895], [3.477, 3.138, 6.536], [10.262, 3.863, 12.402], [4.702, 2.614, 8.618], [1.063, 4.538, 13.14], [8.7, 7.678, 12.466], [5.049, 2.484, 10.207], [4.295, 1.884, 7.233], [3.714, 3.444, 12.598], [2.595, 9.152, 6.188], [4.532, 5.652, 7.548], [8.241, 4.316, 5.239], [0.747, 9.041, 8.106], [6.284, 3.533, 10.445], [1.264, 7.245, 11.741], [8.281, 8.792, 8.87], [10.292, 7.652, 12.262], [8.18, 1.117, 6.201], [0.695, 7.567, 5.829], [9.844, 1.242, 8.21], [0.072, 10.287, 6.007], [0.232, 5.026, 5.358], [1.491, 10.054, 10.376], [2.716, 5.594, 5.772], [6.854, 4.629, 6.054], [5.634, 1.477, 6.421], [7.288, 1.22, 8.612], [4.602, 2.336, 13.365], [9.772, 1.103, 6.559], [8.718, 0.142, 12.086], [5.046, 8.304, 7.0], [3.22, 8.6, 8.73], [5.378, 1.105, 10.939], [7.964, 7.349, 9.464], [6.85, 6.189, 6.564], [1.718, 8.798, 9.367], [0.929, 5.877, 7.787], [10.278, 2.436, 5.761], [1.155, 0.573, 11.594], [7.044, 1.832, 7.116], [5.796, 0.522, 14.996], [2.548, 2.552, 20.866], [4.314, 8.178, 15.935], [1.299, 6.044, 22.453], [5.402, 4.299, 22.876], [7.564, 6.132, 16.794], [2.563, 9.439, 18.77], [0.153, 4.295, 22.879], [1.3, 2.547, 22.452], [1.298, 2.304, 18.058], [7.797, 2.546, 20.867], [4.581, 9.652, 12.775], [7.99, 2.486, 17.319], [9.211, 7.794, 21.348], [6.549, 2.547, 22.453], [3.81, 7.88, 19.257], [3.092, 2.551, 18.673], [0.155, 7.795, 22.873], [3.962, 7.799, 21.348], [5.076, 9.548, 21.063], [3.621, 4.365, 19.257], [6.89, 2.362, 18.901], [9.143, 4.31, 19.21], [0.154, 0.797, 22.876], [7.796, 6.05, 20.866], [9.004, 1.136, 19.225], [-0.163, 6.693, 16.359], [5.31, 0.462, 16.855], [2.596, 4.3, 22.825], [7.51, 5.775, 18.79], [-0.175, 6.043, 21.063], [3.537, 0.71, 19.3], [5.738, 7.481, 14.656], [1.407, 7.532, 18.743], [7.56, 7.652, 15.638], [0.907, 9.847, 17.774], [-0.173, 2.547, 21.062], [2.546, 9.546, 20.865], [8.588, 8.932, 16.885], [9.212, 4.295, 21.35], [1.672, 5.061, 17.314], [6.349, 4.273, 18.978], [7.401, 9.084, 18.653], [3.766, 6.636, 16.866], [7.846, 0.8, 22.824], [1.298, 9.545, 22.45], [-0.134, 8.201, 17.675], [3.706, 9.809, 17.08], [8.298, 6.989, 13.859], [9.212, 0.797, 21.349], [5.404, 0.797, 22.878], [6.548, 6.048, 22.452], [5.723, 0.79, 12.96], [2.596, 7.797, 22.823], [2.861, 6.138, 18.569], [2.596, 0.799, 22.818], [6.472, 7.468, 19.029], [7.843, 4.298, 22.821], [3.962, 4.298, 21.349], [6.403, 0.365, 18.588], [7.847, 7.798, 22.825], [7.796, 9.548, 20.867], [9.868, 2.688, 18.242], [5.076, 2.547, 21.064], [2.547, 6.047, 20.866], [5.405, 7.8, 22.875], [9.072, 7.834, 19.189], [-0.177, 9.546, 21.063], [4.878, 2.279, 17.624], [3.964, 0.797, 21.347], [6.55, 9.547, 22.454], [5.075, 6.049, 21.061], [5.426, 5.319, 10.471], [6.127, 8.885, 16.761], [8.205, 3.88, 15.362], [6.178, 4.361, 13.994], [0.822, 5.062, 14.628], [10.003, 3.943, 16.514], [7.944, 7.145, 11.106], [5.245, 7.314, 12.679]]}, "run_times": ["melt and quench of 2 cells with the learned potential PET-MAD, 64 runs (152 atoms): 1,968 to 5,319 s each on 4 vCPUs (AMD EPYC, Intel Xeon).", "r²SCAN relaxation, 122 runs (152 atoms): 125 to 1,780 s each on 16 vCPUs (AMD EPYC, Intel Xeon).", "HSE06 single point, 4 runs (152 atoms): 335 to 426 s each on 16 vCPUs (AMD EPYC)."]}